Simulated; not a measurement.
{"formula": "RbAlW2O8", "space_group": "P-3m1", "property": "effective masses", "method": {"name": "r²SCAN without spin–orbit coupling or phonons, as the bare bands' conductivity masses, averaged over each edge's carriers at 300 K", "program": "The DFT code and BoltzTraP2 26.3.1"}, "notes": ["A carrier's mass is the harmonic mean over directions.", "The distance to the next band is the least at one k-point, among the states within 0.1 eV of the edge.", "Spin–orbit coupling on its heavy atoms can change the masses markedly.", "The remaining notes are on the crystal's structure and ground state.", "In a wide-gap oxide of Ti, V, Nb, Ta, Mo or W, the gap in r²SCAN is typically 0 to 15% below the measured edge of absorption, by our tests."], "caution": "Some of these results are doubtful; see the notes after them.", "structure": {"cell": {"a": 5.585, "c": 7.458}, "sites": [["Rb", "1a", 0, 0, 0], ["Al", "1b", 0, 0, 0.5], ["W", "2d", "1/3", "2/3", 0.2775], ["O", "2d", "1/3", "2/3", 0.0443], ["O", "6i", 0.1578, 0.8422, 0.3514]], "relaxed_in": "r²SCAN", "starting_structure": "a calculated one from the Open Quantum Materials Database"}, "values": {"electron_mass_mₑ": 5.7, "electron_masses_by_direction_mₑ": {"in the ab plane": 5.2, "along c": 7.3}, "electron_density_of_states_mass_mₑ": 12, "effective_density_of_conduction_states_at_300_K_per_cm3": 1e+21, "conduction_bottom_at": "Γ", "distance_to_the_next_conduction_band_eV": 0.0, "hole_mass_mₑ": 3.0, "hole_masses_by_direction_mₑ": {"in the ab plane": 2.6, "along c": 4.6}, "hole_density_of_states_mass_mₑ": 9.1, "effective_density_of_valence_states_at_300_K_per_cm3": 6.9e+20, "valence_top_at": "Γ", "distance_to_the_next_valence_band_eV": 0.02}, "ground_state": {"method": "r²SCAN", "program": "dft", "energy_above_hull_meV_per_atom": 14, "magnetic_order": "none"}, "notes_on_the_results": {"notes": ["Two bands meet at the conduction bottom, to within 5 meV."], "on_the_method": {"known_error": "We have no test on bands as narrow as its electrons' and holes', whose masses depend strongly on the functional, and whose real carriers often hop as small polarons."}}, "run_times": {"this_property": ["r²SCAN single point with band energies, 3 runs (12 atoms, 48 k-points): from 4 s (bands at 1 k-point) to 6 s (bands at 10 k-points) on 4 vCPUs, summing to 15 s.", "r²SCAN single point with band energies, 4 runs (12 atoms, 48 k-points): from 7 s (bands at 225 k-points) to 18 s (bands at 320 k-points) on 16 vCPUs, summing to 41 s.", "BoltzTraP2, band interpolation and Boltzmann transport (12 atoms, 10 bands, 506 irreducible k-points): 22 s on 4 vCPUs (AMD EPYC).", "Together these used 13 vCPU-minutes."]}}